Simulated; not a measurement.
{"formula": "Rh2Zn2B", "space_group": "P4/mbm", "property": "plasma frequency and Fermi velocity", "method": {"name": "r²SCAN", "program": "The DFT code and BoltzTraP2 26.3.1", "known_error": "In our tests on 28 metals, its plasma frequencies missed the measured ones by 13% in the median and were mostly too high, most of all in the magnets Fe and FeSn, at 1.7 and 2.6 times the measured."}, "notes": ["BoltzTraP2 interpolated the bands from 164 irreducible k-points. The sums over the Fermi surface are at 300 K, without spin–orbit coupling. The plasma frequency is Drude's, unscreened. All electrons are taken to have one mean free path λ, which isn't calculated. Correlations that make electrons heavier are left out."], "values": {"plasma_frequency_eV": 4.9, "rms_fermi_velocity_1e5_m_per_s": 7.11, "resistivity_times_mean_free_path_1e-16_ohm_m2": 15.7, "lowest_plasma_frequency_eV": 2.95, "highest_plasma_frequency_eV": 7.4, "resistivity_times_mean_free_path_along_best_axis_1e-16_ohm_m2": 6.78, "resistivity_times_mean_free_path_along_worst_axis_1e-16_ohm_m2": 46.1}, "structure": {"cell": {"a": 5.644, "c": 4.066}, "sites": [["Rh", "4g", 0.1655, 0.6655, 0], ["Zn", "4h", 0.346, 0.846, 0.5], ["B", "2a", 0, 0, 0]], "relaxed_in": "r²SCAN", "starting_structure": "a calculated one from the Alexandria database"}, "ground_state": {"method": "r²SCAN", "program": "dft", "energy_above_hull_meV_per_atom": 41, "magnetic_order": "none"}, "notes_on_the_results": {"notes": ["The plasma frequency is 2.95 eV in the ab plane and 7.40 along c, with a root mean square of 4.90. On their own k-mesh, these sums have 0.24 states per eV and atom at the Fermi level.", "The resistivity times λ is 46.1 × 10⁻¹⁶ Ω m² in the ab plane and 6.78 along c, with a harmonic mean of 15.7.", "The remaining notes are on the crystal's structure and ground state.", "The crystal lies 41 meV per atom above another structure of this formula, one built by analogy with a form of Ir₂Zn₂B, in space group Cmcm."]}, "run_times": {"this_property": ["r²SCAN single point with band energies (10 atoms, 350 k-points, bands at 69 k-points): 23 s on 4 vCPUs (Intel Xeon).", "r²SCAN single point with band energies, 2 runs (10 atoms, 350 k-points): 9 s (bands at 164 k-points) and 29 s (bands at 320 k-points) on 16 vCPUs (Intel Xeon).", "BoltzTraP2, band interpolation and Boltzmann transport, 2 runs (10 atoms, 6 bands): 11 s (164 irreducible k-points) and 12 s (69 irreducible k-points) on 4 vCPUs (Intel Xeon).", "Together these used 13 vCPU-minutes."]}}